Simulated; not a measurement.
{"formula": "AgCuHgI4", "space_group": "P222", "property": "spin–orbit splittings at the band edges", "method": {"name": "r²SCAN with spin–orbit coupling", "program": "dft", "known_error": "In our tests on 11 semiconductors with no atom heavier than tellurium, r²SCAN's split-off energies were typically 5% under the measured ones (in Carrier and Wei, arXiv:cond-mat/0403409), while its gaps are usually too narrow, and its spin splittings have had only one test against measurement (Sakano et al., arXiv:1205.3005)."}, "notes": ["The bands, and so the gap, were made self-consistent with spin–orbit coupling, with no atom moved.", "Coordinates of k are in the reciprocal axes of the conventional cell.", "The remaining notes are on the crystal's structure and ground state.", "r²SCAN binds monovalent Cu in halides too weakly against divalent Cu and the metal, by 0.3 to 0.5 eV for each Cu atom in our tests against measurement. So it makes the real CuCl, CuBr and CuI unstable, and halides with less Cu too stable.", "r²SCAN+rVV10 puts Cu's and Ag's filled d levels too high, so such a compound's gap is typically 1 to 2 eV too narrow, and can close.", "With spin–orbit coupling a gap in r²SCAN+rVV10 is usually too narrow, so it needn't be nearer the real one than the gap without."], "caution": "Some of these results are doubtful; see the notes after them.", "structure": {"cell": {"a": 6.19, "b": 6.3, "c": 6.208}, "sites": [["Ag", "1a", 0, 0, 0], ["Cu", "1e", 0.5, 0.5, 0], ["Hg", "1g", 0, 0.5, 0.5], ["I", "4u", 0.283, 0.2467, 0.2503]], "relaxed_in": "r²SCAN+rVV10", "starting_structure": "a calculated one from the Open Quantum Materials Database"}, "values": {"r²SCAN_gap_without_the_coupling_eV": 0.9, "r²SCAN_gap_with_the_coupling_eV": 0.76, "valence_top_at": "Γ", "conduction_bottom_at": "zone-boundary point k = (0.5, 0.5, 0.5)", "valence_split_off_energy_eV": 0.42, "valence_spin_splitting_meV": 0, "valence_spin_splitting_coefficient_α_eV_Å": 0.12, "conduction_spin_splitting_meV": 0, "conduction_spin_splitting_coefficient_α_eV_Å": 0.22}, "ground_state": {"method": "r²SCAN+rVV10", "program": "dft", "energy_above_hull_meV_per_atom": 11, "magnetic_order": "none"}, "notes_on_the_results": {"notes": ["r²SCAN's gap with the coupling, 0.76 eV, is well under HSE06's with spin–orbit coupling, 1.44, which can make the spin splittings many times too large.", "Without the coupling, the valence edge at Γ has three levels within 17 meV. With it, the second pair of levels there lies 29 meV lower than the first, and the third 437 meV lower. That fits one threefold level which the crystal field has split, with a split-off energy of 422 meV, though the levels' orbitals weren't examined.", "Without the coupling, the conduction edge isn't a threefold level that lies clear of the other bands, so it gets no split-off energy.", "Spins at the valence edge: the band's two branches lie within 1 meV of each other. Near Γ they part by 2αk, with a linear coefficient α of 0.12 eV Å along [1 0 0] and next to nothing across it. The spins keep mostly to one axis, along [1 0 0]. Their component along it makes up 100% of their squared length, with each direction of k weighted by its splitting squared. Rashba's pattern makes up 0% of the spins' squared length, with the same weights.", "Spins at the conduction edge: the band's two branches lie within 1 meV of each other. Near the zone-boundary point k = (0.5, 0.5, 0.5) they part by 2αk, with a linear coefficient α of 0.22 eV Å along [1 0 0], 0.17 along [0 1 0], and 0.08 at right angles to both. The spins point towards the point or away from it, in a radial pattern, one way where k lies along [1 0 0] and the other way where it lies across that. Their component along any one axis makes up at most 56% of their squared length, with each direction of k weighted by its splitting squared. Rashba's pattern makes up 0% of the spins' squared length, with the same weights."]}, "run_times": {"this_property": ["r²SCAN single point, 2 runs (7 atoms): 12 s (36 k-points) and 25 s (150 k-points) on 4 vCPUs (Intel Xeon).", "r²SCAN single point with band energies, 2 runs (7 atoms, 96 k-points): 29 s (bands at 8 k-points) and 53 s (bands at 91 k-points) on 4 vCPUs (Intel Xeon).", "r²SCAN+SOC single point with band energies (7 atoms, 54 k-points, with a search for the band edges over many further k-points): 62 s on 16 vCPUs (Intel Xeon).", "Together these used 24 vCPU-minutes."]}}